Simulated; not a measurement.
{"property": "capture of carriers at a defect's level", "host": "wurtzite ZnO", "formula": "ZnO", "space_group": "P6_3mc", "defect": "F on a site of O next to a vacancy of O", "symbol": "F_O–v_O", "level": "(+2/+1)", "series": ["Capture at the levels of F_O–v_O in wurtzite ZnO", "Capture at the (+2/+1) level of F_O in wurtzite ZnO, alone and with a neighbouring defect", "Capture at the (+2/+1) level of v_O in wurtzite ZnO, alone and with a neighbouring defect"], "method": "Every value is calculated by DFT, and not measured, in our plane-wave PAW DFT code. Each is under its method's name: the screened hybrid HSE06; DD-r²SCAN, which is r²SCAN with a share of 1/ε∞ = 0.229 of unscreened exact exchange; the middle-range hybrid HISS; or plain r²SCAN, whose gap is too narrow. The cell has 140 sites, on r²SCAN's lattice, with one mean-value k-point and smooth cutoffs centred on 510 eV (HSE06 and HISS) and 570 eV (DD-r²SCAN and r²SCAN). Each charge's start came from a search of many sites, shapes and spins in r²SCAN and HSE06, on an earlier build. HSE06 relaxed those starts. To find two states that a downhill path joins, one charge's structure is then given the other charge and relaxed. Each method relaxed both states at those spins, and followed each along the line through the minima, with closed shells kept unpolarised. Lower electronic states were searched for at both minima's structures, and not at the other points. The points take a looser SCF tolerance than the default, which moved a test's energy by under 0.2 meV. Where the carrier leaves its orbital on the defect, the difference of the two curves is extended as a straight line. Levels have Kumagai and Oba's correction (Phys. Rev. B 89, 195205), and count from that method's own band edges. The ions beyond the cell are added, as a second vibration that a point charge displaces, to the relaxation energies, Huang–Rhys factors, light, barriers and cross-sections. Cross-sections follow Alkauskas, Yan and Van de Walle (Phys. Rev. B 90, 075202), on each method's anharmonic curves. All take HSE06's electron–phonon coupling with the bands within 26 meV of the edge, uncorrected for the cell's charge, and a point charge's Sommerfeld factor at HSE06's harmonic mean mass. That analysis is by our own code. There is no spin–orbit coupling, dispersion term, vibrational entropy or narrowing of the gap by vibrations.", "lab_check": {"result": "This kind missed most of the marks that were set before it was compared with measurements. Only its levels passed. The figures are HSE06's, mostly for Si, Ge and GaN, and no gate oxide or silicon nitride was checked.", "levels": "Passed in HSE06 and DD-r²SCAN, and missed in the other two. 55 of 57 were found, and missed by 0.13 eV on average (10% of the gap), and by up to 0.67. DD-r²SCAN's missed by 0.13, HISS's by 0.18 and r²SCAN's by 0.28. Differences within a host missed by 0.14 eV, which is 90% of their mean size, though those over 0.2 eV had the right sign in 93% of pairs. The only three in oxides (Ga₂O₃ and ZnO) were all about 0.4 eV too shallow (34 to 71% of their depth). HSE06's gaps of GaN and AlN are 8% too narrow, and the other hybrids' 5 to 16% too wide. Oxides' gaps may be further off.", "relaxation_energies": "Missed. 20 were too large by 0.17 eV on average (53% of the measured mean), as an offset and not a factor, and the other hybrids' were larger still. In GaN about 0.07 eV of that comes from how the measured ones are defined. Changes within a host were good to 28%, and those over 0.1 eV had the right sign in 96% of pairs. Ten phonon energies were 37% too low, largely as they leave out the ions beyond the cell.", "light": "Missed. All 16 energies were too low, by 0.45 eV on average (17%; DD-r²SCAN's missed by 12% and HISS's by 11%) and by up to 1.3 in ZnO, though changes over 0.2 eV within a host all had the right sign. Ten widths in GaN were within 11% on average, but their order was unreliable.", "cross_sections": "Missed badly. 30 of 44 got a value. The 16 that release under three times their relaxation energy were off by a median factor of 10, and by up to 10⁵. The other 14 were off by a median factor of about 6,000, and by up to 10¹⁰ or more, nearly all too low, as were all 7 at attractive centres.", "barriers": "Missed. The cross-sections' own had a value for only 11, which missed by 0.02 eV on average, or as much as their size. Of the 16 classical barriers on the curves, 8 were under 0.1 eV, and the rest were 0.12 to 2.3 eV. So a high barrier or a small cross-section here doesn't show that the real capture is slow."}, "known_error": "A random sample, of 69 levels of 25 defects, was repeated in HSE06 in a cell about twice as large, at one k-point. In gaps over 2 eV the levels moved by 0.3% of the gap on average, the relaxation energies by 1.5% of their mean and the barriers by 5% of theirs. In narrower gaps those were 1.3%, 7% and 27%, the last mostly in a few cases. Cross-sections typically moved under twofold, but at worst by over 10⁵ (in Ge). By the later, fuller set of those repeats, about one in nine distances between the minima, and one in seven Huang–Rhys factors, moved by 10% or more. Searching 26 crossings in all coordinates changed their barriers by about 20% of their mean, and lowered 5 by over 0.1 eV. In a small cell, VASP's HSE06 repeated 172 sums of the two relaxation energies to 0.3% of their mean in the wider gaps, and to 0.5% in the narrower. In one more it ended in another electronic state, and was 55% higher. A barrier that rests on an extended curve is rough. Searching 61 defects again, with three times the random moves, found a lower state at 7 of their 183 stable charges (4%).", "definitions": "Q is the mass-weighted distance along the straight line from the higher charge's minimum (x = 0) to the lower's (x = 1). A charge's relaxation energy is its energy at the other's structure above its own minimum. Its phonon energy is from the cell's curvature along Q about that minimum, and its Huang–Rhys factor counts the phonons in its relaxation. A barrier on the curves is the least classical energy at which the two states meet, with the carrier at its band's edge. Tunnelling or a crossing off the line can make a real activation energy far lower, and a repulsive centre's field adds to it. Marcus's is (released − λ)²/4λ, for the mean relaxation energy λ, where the two are within twofold. A capture is inverted if it releases more than the final charge's relaxation energy. Light's energies are vertical ones, between the level and that band's edge. They're given where they lie in the gap and both charges keep the carrier on the defect, and don't show that it glows. A width is at half height, for a Gaussian. It takes one vibration along the line for all those in the cell, and so is narrower than they would give wherever soft and stiff ones both take part. A cross-section is for direct capture by many phonons alone, into one final structure, and is the coefficient over √(3kT/m), with the density-of-states mass. It leaves out capture through excited or hydrogen-like states, other vibrations, Auger capture and light, so a real one can be far larger. The carrier is taken to be in its band, though many oxides trap holes by themselves. A host's atom between the sites, with an empty site beside it, has sometimes just swung aside by about 1 Å, with its bonds whole. A small v is a vacancy.", "notes_with_values_in_HSE06_unless_they_name_another_method": ["Some of these results are doubtful; see the notes after them."], "band_gap_eV": {"HSE06": 2.54, "DD-r²SCAN": 3.35, "HISS": 3.46, "r²SCAN": 1.26}, "level_above_valence_band_eV": {"HSE06": 0.86, "DD-r²SCAN": 1.41, "HISS": 1.51, "r²SCAN": -0.07}, "distance_between_the_minima_u½Å": {"HSE06": 5.45, "DD-r²SCAN": 5.79, "HISS": 5.7, "r²SCAN": 5.49}, "longest_move_of_an_atom_Å": {"HSE06": 0.33, "DD-r²SCAN": 0.36, "HISS": 0.35, "r²SCAN": 0.34}, "part_of_each_relaxation_energy_from_ions_beyond_the_cell_eV": 0.21, "states": [{"charge": 2, "net_spin_μB": 1, "structure_in_HSE06": "One F lies on a 4-fold site of O, with 4 Zn at 2.15 to 2.18 Å. A 4-fold site of O is empty, 3.17 Å from the F.", "relaxation_is_a_rough_one_from_an_extended_curve_in": "r²SCAN", "relaxation_energy_eV": {"HSE06": 1.05, "DD-r²SCAN": 1.18, "HISS": 1.29, "r²SCAN": 0.76}, "phonon_energy_meV": {"HSE06": 14, "DD-r²SCAN": 15, "HISS": 16, "r²SCAN": 12}, "Huang_Rhys_factor": {"HSE06": 61.0, "DD-r²SCAN": 70.0, "HISS": 72.0, "r²SCAN": 48.0}}, {"charge": 1, "net_spin_μB": 0, "structure_in_HSE06": "One F lies on a 4-fold site of O, with 4 Zn at 2.13 to 2.34 Å. A 4-fold site of O is empty, 3.22 Å from the F.", "relaxation_energy_eV": {"HSE06": 1.14, "DD-r²SCAN": 1.19, "HISS": 1.27, "r²SCAN": 1.02}, "phonon_energy_meV": {"HSE06": 20, "DD-r²SCAN": 19, "HISS": 20, "r²SCAN": 19}, "Huang_Rhys_factor": {"HSE06": 50.0, "DD-r²SCAN": 54.0, "HISS": 56.0, "r²SCAN": 45.0}}], "electron_capture": {"reaction": "F_O–v_O(+2) + e⁻ → F_O–v_O(+1)", "centre": "attractive", "energy_released_eV": {"HSE06": 1.69, "DD-r²SCAN": 1.94, "HISS": 1.95, "r²SCAN": 1.33}, "barrier_on_the_curves_eV": {"r²SCAN": 0.03}, "Marcus's_barrier_eV": {"HSE06": 0.08, "DD-r²SCAN": 0.12, "HISS": 0.09, "r²SCAN": 0.05}, "emitted_light_eV": {"HSE06": 0.54, "DD-r²SCAN": 0.74, "HISS": 0.68, "r²SCAN": 0.31}, "its_width_at_0_K_eV": {"HSE06": 0.37, "DD-r²SCAN": 0.37, "HISS": 0.38}, "absorbed_light_that_frees_the_carrier_eV": {"DD-r²SCAN": 3.11, "HISS": 3.24}, "doubts_on_the_cross_section": "A value over 1.7e-13 cm² passes what s-wave scattering allows at 300 K, so it only shows that the capture is very fast.", "direct_multiphonon_cross_section_at_300_K_cm²": {"HSE06": 4.5e-13, "DD-r²SCAN": 3.9e-14, "HISS": 1.2e-13, "r²SCAN": 3.2e-12}, "its_range_among_the_hybrids_in_decades": 1.1, "in_HSE06": {"coupling_eV_per_u½Å": 0.1, "coupling_taken_at": "F_O–v_O(+1)", "Sommerfeld_factor_at_300_K": 18.0, "coefficient_at_300_K_cm³_per_s": 1.1e-05, "cross_section_cm²": {"150 K": 3.1e-13, "450 K": 5.9e-13}, "its_activation_energy_near_300_K_eV": 0.02}}, "hole_capture": {"reaction": "F_O–v_O(+1) + h⁺ → F_O–v_O(+2)", "centre": "repulsive", "energy_released_eV": {"HSE06": 0.86, "DD-r²SCAN": 1.41, "HISS": 1.51, "r²SCAN": -0.07}, "barrier_rests_on_an_extended_curve_in": "DD-r²SCAN", "barrier_on_the_curves_eV": {"HSE06": 0.01, "DD-r²SCAN": 0.02, "HISS": 0.01}, "Marcus's_barrier_eV": {"HSE06": 0.01, "DD-r²SCAN": 0.01, "HISS": 0.01, "r²SCAN": 0.26}, "emitted_light_eV": {"DD-r²SCAN": 0.24, "HISS": 0.22}, "absorbed_light_that_frees_the_carrier_eV": {"HSE06": 2.0, "DD-r²SCAN": 2.61, "HISS": 2.78, "r²SCAN": 0.95}, "doubts_on_the_cross_section": "The coupling along the line is very weak, as it is where symmetry forbids it, so other vibrations, or a band just past the edge, may carry the capture.", "direct_multiphonon_cross_section_at_300_K_cm²": {"HSE06": 2.1e-20, "DD-r²SCAN": 2.5e-20, "HISS": 2.5e-20, "r²SCAN": "under 1e-24"}, "its_range_among_the_hybrids_in_decades": 0.1, "in_HSE06": {"coupling_eV_per_u½Å": 0.0005, "coupling_taken_at": "F_O–v_O(+2)", "Sommerfeld_factor_at_300_K": 0.0015, "coefficient_at_300_K_cm³_per_s": 1.9e-13, "cross_section_cm²": {"150 K": 3.1e-21, "450 K": 4.7e-20}, "its_activation_energy_near_300_K_eV": 0.06}}, "agreement_between_methods": {"the_level_lies": {"in the gap's lower half": "HSE06, DD-r²SCAN and HISS", "outside the gap": "r²SCAN"}, "the_lower_barrier_on_the_curves_is": {"the hole's": "HSE06, DD-r²SCAN and HISS", "the electron's": "r²SCAN"}, "the_electron's_capture_is": {"inverted": "HSE06, DD-r²SCAN, HISS and r²SCAN"}, "the_hole's_capture_is": {"not inverted": "HSE06 and r²SCAN", "inverted": "DD-r²SCAN and HISS"}, "range_of_λ_among_the_hybrids_as_percent_of_its_mean": 15}, "atoms_in_HSE06": {"orbital_that_takes_the_carrier": "By Löwdin's projections at x = 0.5 and one k-point, which can make like atoms differ, it has 23% on Zn1 (mostly s), 13% on Zn2 (mostly s), 12% on Zn3 (mostly s) and 9% on Zn7 (mostly s), and 6% on the half of the atoms that is furthest from the defect.", "bonds_and_near_distances_that_change_most_Å_from_+2_to_+1": ["Zn3–Zn2 3.510 → 2.959", "Zn7–Zn2 3.533 → 2.992", "Zn7–Zn3 3.541 → 3.004", "Zn1–Zn7 3.210 → 2.739", "Zn1–F1 2.177 → 2.345", "Zn2–O2 1.933 → 1.999", "Zn3–O1 1.932 → 1.999", "Zn2–O4 1.913 → 1.977", "Zn3–O3 1.913 → 1.977"], "shortest_distances_between_a_vacancy's_neighbours_Å": ["Zn–Zn 3.21 → 2.74 (3.21 in the perfect crystal)", "Zn–Zn 3.32 → 2.84 (3.24 in the perfect crystal)", "Zn–Zn 3.33 → 2.85 (3.24 in the perfect crystal)", "Zn–Zn 3.51 → 2.96 (3.24 in the perfect crystal)", "Zn–Zn 3.53 → 2.99 (3.21 in the perfect crystal)", "Zn–Zn 3.54 → 3.00 (3.21 in the perfect crystal)"], "columns": "atom | place at x = 0, in Å from the defect's middle | move to x = 1, in Å | moments at x = 0 and 1, in μB | Bader charges likewise", "nearest_atoms": ["F1 | -0.80 -0.46 1.29 | -0.01 0.00 0.06 | 0.01 0.00 | -0.82 -0.82", "Zn1 | -0.77 -0.45 -0.89 | 0.21 0.12 -0.10 | 0.25 0.00 | 0.98 0.81", "Zn2 | 0.79 2.48 -0.63 | 0.00 -0.32 -0.10 | 0.13 0.00 | 1.16 1.03", "Zn3 | 2.54 -0.56 -0.63 | -0.27 0.16 -0.10 | 0.13 0.00 | 1.16 1.03", "Zn4 | 0.95 0.55 2.02 | 0.00 0.00 0.01 | 0.01 0.00 | 1.32 1.31", "Zn5 | -0.81 -2.53 2.00 | 0.00 0.03 -0.01 | 0.00 0.00 | 1.32 1.32", "Zn6 | -2.59 0.56 2.00 | 0.02 -0.01 -0.01 | 0.00 0.00 | 1.32 1.32", "Zn7 | 0.80 0.47 -3.53 | 0.02 0.01 0.33 | 0.09 0.00 | 1.19 1.08", "O1 | 2.41 -0.48 1.30 | -0.01 0.01 -0.03 | 0.03 0.00 | -1.29 -1.30", "O2 | 0.79 2.33 1.30 | 0.00 -0.02 -0.04 | 0.03 0.00 | -1.29 -1.30", "O3 | 4.02 0.46 -1.29 | -0.05 -0.01 0.01 | 0.02 0.00 | -1.29 -1.30", "O4 | -0.82 3.27 -1.31 | 0.04 -0.04 0.01 | 0.02 0.00 | -1.29 -1.30"]}, "curves_in_HSE06": {"columns": "x | Q in u½Å | the cell's energy in eV above its own minimum, of F_O–v_O(+2) | of F_O–v_O(+1). Brackets mark a point that the curve leaves out, as one charge's electrons are changing their state there or before it, and a dash one that wasn't obtained.", "points": ["-2.55 | -13.87 | 3.110 | –", "-1.65 | -8.98 | 1.277 | (2.932)", "-0.95 | -5.17 | 0.541 | (2.148)", "-0.42 | -2.29 | 0.123 | 1.520", "0.00 | 0.00 | 0.000 | 0.932", "0.25 | 1.36 | 0.048 | 0.587", "0.50 | 2.72 | 0.200 | 0.289", "0.75 | 4.09 | 0.464 | 0.080", "1.00 | 5.45 | 0.845 | 0.000", "1.34 | 7.30 | (1.537) | 0.185", "1.60 | 8.70 | – | 0.639", "1.85 | 10.07 | – | 1.448", "2.08 | 11.34 | – | 2.663"]}, "host_crystal": {"primitive_cell_Å": ["3.2354 0.0000 0.0000", "-1.6177 2.8020 0.0000", "0.0000 0.0000 5.2115"], "supercell_matrix": [[2, 4, -1], [1, -3, -1], [-4, -3, -1]], "nearest_image_Å": 12.4, "means_over_directions_in_r²SCAN": {"optical_permittivity": 4.36, "static_permittivity": 9.08, "mean_longitudinal_optical_phonon_meV": 70}, "masses_of_one_band_and_valley_in_HSE06": {"electron": {"density_of_states": 0.25, "harmonic_mean": 0.25}, "hole": {"density_of_states": 1.7, "harmonic_mean": 0.7}}}, "notes_on_the_results": {"notes_with_values_in_HSE06_unless_they_name_another_method": ["F_O–v_O(+2) is never the lowest charge (a negative U), by at least 0.35 eV: +3 and +1 are equal at 1.20 eV from the valence band's edge.", "In the search for starts this pair at +2 lay above its separated parts at every Fermi level, so there it isn't bound, and would last only while they can't move.", "In r²SCAN the level lies outside the gap, so one of the two charges would give up its carrier to a band."]}, "run_times": ["HSE06 relaxation and search for lower electronic states in our DFT code, 3 runs (139 atoms): 18 to 20 s each on one H100.", "HSE06 in our DFT code: both charges' relaxations, the points of both curves, and the searches for lower electronic states (139 atoms): 180 s on one H100.", "HSE06 relaxation of the perfect supercell, and band edges in the primitive cell, in our DFT code (140 atoms): 13 s on one H200.", "HSE06 electron–phonon couplings with the band edges in our DFT code (139 atoms): 98 s on one H100.", "DD-r²SCAN in our DFT code: both charges' relaxations, the points of both curves, and the searches for lower electronic states (139 atoms): 213 s on one H100.", "DD-r²SCAN relaxation of the perfect supercell, and band edges in the primitive cell, in our DFT code (140 atoms): 16 s on one H100.", "HISS in our DFT code: both charges' relaxations, the points of both curves, and the searches for lower electronic states (139 atoms): 177 s on one H100.", "HISS relaxation of the perfect supercell, and band edges in the primitive cell, in our DFT code (140 atoms): 26 s on one H200.", "r²SCAN in our DFT code: both charges' relaxations, the points of both curves, and the searches for lower electronic states (139 atoms): 693 s on 32 vCPUs (Intel Xeon 6975P-C).", "r²SCAN relaxation of the perfect supercell, and band edges in the primitive cell, in our DFT code (140 atoms): 19 s on 32 vCPUs (AMD EPYC 9755)."]}